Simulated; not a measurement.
{"series": "Capture at the (+2/+1) level of interstitial Fe, in several hosts", "what_changes": "the host", "about": "These values are gathered from the members' own records, and the series may have further members that aren't given here. A pair of members is compared in the methods that have both. The methods disagree on it if two put it in opposite orders, each by more than any stated margin, and it's otherwise too close to tell if one is within that margin. Signs are counted likewise. A percentage is null where the mean size is within the margin. Agreement between methods doesn't show that they're right.", "quantities": [{"quantity": "the level above the valence band, in eV", "methods_and_checks": ["DFT, in supercells of 120 to 224 sites, with the screened hybrid HSE06, r²SCAN with 1/ε∞ of exact exchange (DD-r²SCAN), the middle-range hybrid HISS and plain r²SCAN. Each has its own band edges and its own curves, along the line between the two charges' minima. A small v is a vacancy. HSE06's levels passed their lab check, missing 55 measured ones, mostly in Si, Ge and GaN, by 0.13 eV on average (10% of the gap), while HISS's and r²SCAN's failed it. HSE06's differences within a host missed by 0.14 eV, nearly their own mean size, its only three in oxides were about 0.4 eV too shallow, and no gate oxide or silicon nitride was checked."], "members": [{"member": "Fe_i in wurtzite GaN", "HSE06": 1.81, "DD-r²SCAN": 2.03, "HISS": 2.14}, {"member": "Fe_i in monoclinic HfO₂", "note": "Its own record has further notes.", "HSE06": 3.46, "DD-r²SCAN": 4.09, "HISS": 4.09, "r²SCAN": 2.55}, {"member": "Fe_i in β-Si₃N₄", "HSE06": 1.45, "DD-r²SCAN": 2.09, "HISS": 1.88, "r²SCAN": 0.65}, {"member": "Fe_i in α-quartz SiO₂", "note": "Its own record has further notes.", "HSE06": 3.7, "DD-r²SCAN": 5.8, "HISS": 4.38, "r²SCAN": 2.6}], "agreement": {"margin": 0.03, "all methods": {"on_each_member's_sign": {"agree": 4, "disagree": 0}, "on_each_pair's_order": {"agree": 5, "disagree": 1}}, "DD-r²SCAN against HSE06": {"on_each_member's_sign": {"agree": 4, "disagree": 0}, "on_each_pair's_order": {"agree": 5, "disagree": 1}, "mean_difference": 0.897, "mean_absolute_difference_as_percent_of_the_mean_size": 34.5, "mean_absolute_difference_in_changes_between_members_as_percent_of_their_mean_size": 67.3}, "HISS against HSE06": {"on_each_member's_sign": {"agree": 4, "disagree": 0}, "on_each_pair's_order": {"agree": 6, "disagree": 0}, "mean_difference": 0.517, "mean_absolute_difference_as_percent_of_the_mean_size": 19.9, "mean_absolute_difference_in_changes_between_members_as_percent_of_their_mean_size": 14.9}, "r²SCAN against HSE06": {"on_each_member's_sign": {"agree": 3, "disagree": 0}, "on_each_pair's_order": {"agree": 3, "disagree": 0}, "mean_difference": -0.937, "mean_absolute_difference_as_percent_of_the_mean_size": 32.6, "mean_absolute_difference_in_changes_between_members_as_percent_of_their_mean_size": 13.3}}}, {"quantity": "the mean of the two charges' relaxation energies, in eV", "methods_and_checks": ["DFT, in supercells of 120 to 224 sites, with the screened hybrid HSE06, r²SCAN with 1/ε∞ of exact exchange (DD-r²SCAN), the middle-range hybrid HISS and plain r²SCAN. Each has its own band edges and its own curves, along the line between the two charges' minima. A small v is a vacancy. These missed their lab check: 20 in HSE06, mostly in GaN, were too large by 0.17 eV on average (53% of their mean), as an offset and not a factor, though changes within a host were good to 28%."], "members": [{"member": "Fe_i in wurtzite GaN", "HSE06": 0.66, "HISS": 0.72}, {"member": "Fe_i in monoclinic HfO₂", "note": "Its own record has further notes.", "HSE06": 0.94, "DD-r²SCAN": 0.97, "HISS": 1.01, "r²SCAN": 0.87}, {"member": "Fe_i in β-Si₃N₄", "DD-r²SCAN": 0.62, "HISS": 0.64, "r²SCAN": 0.56}, {"member": "Fe_i in α-quartz SiO₂", "note": "Its own record has further notes.", "HSE06": 1.13, "DD-r²SCAN": 1.2, "HISS": 1.17, "r²SCAN": 1.11}]}, {"quantity": "the classical barrier to capturing an electron, in eV, where the level is in the gap and the curves give one under 2.5", "methods_and_checks": ["DFT, in supercells of 120 to 224 sites, with the screened hybrid HSE06, r²SCAN with 1/ε∞ of exact exchange (DD-r²SCAN), the middle-range hybrid HISS and plain r²SCAN. Each has its own band edges and its own curves, along the line between the two charges' minima. A small v is a vacancy. These missed their lab check: half of 16 in HSE06 were 0.12 to 2.3 eV where the measured activation energy is under 0.09, so a high one doesn't show that the real capture is slow."], "members": [{"member": "Fe_i in wurtzite GaN"}, {"member": "Fe_i in monoclinic HfO₂", "note": "Its own record has further notes. r²SCAN's rests on an extended curve."}, {"member": "Fe_i in β-Si₃N₄", "note": "HSE06's is over 2.5."}, {"member": "Fe_i in α-quartz SiO₂", "note": "Its own record has further notes. HSE06's is over 2.5."}]}, {"quantity": "the classical barrier to capturing a hole, in eV, where the level is in the gap and the curves give one under 2.5", "methods_and_checks": ["DFT, in supercells of 120 to 224 sites, with the screened hybrid HSE06, r²SCAN with 1/ε∞ of exact exchange (DD-r²SCAN), the middle-range hybrid HISS and plain r²SCAN. Each has its own band edges and its own curves, along the line between the two charges' minima. A small v is a vacancy. These missed their lab check: half of 16 in HSE06 were 0.12 to 2.3 eV where the measured activation energy is under 0.09, so a high one doesn't show that the real capture is slow."], "members": [{"member": "Fe_i in wurtzite GaN", "note": "HSE06's, DD-r²SCAN's and HISS's rest on an extended curve."}, {"member": "Fe_i in monoclinic HfO₂", "note": "Its own record has further notes."}, {"member": "Fe_i in β-Si₃N₄", "r²SCAN": 0.0}, {"member": "Fe_i in α-quartz SiO₂", "note": "Its own record has further notes. HSE06's and r²SCAN's rest on an extended curve."}]}]}